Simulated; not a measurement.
{"formula": "YMgCuAg", "space_group": "F-43m", "property": "orbital make-up of the electronic states", "method": {"name": "r²SCAN, with Löwdin's projections of the states", "program": "our DFT code", "known_error": "In our tests on 61 crystals, our DFT code and VASP agreed within 0.05 eV on a centre and 1 point on a share nine times in ten, but another choice of orbitals often changes a share by 10 to 60% of itself, and typically moves a centre by 0.1 eV, or by 0.3 for an early metal's d and 0.7 for a metal's p."}, "notes": ["Our DFT code projects the states on free atoms' orbitals, made orthogonal by Löwdin's method, and our own script averages over energy, so counts and shares are approximate.", "A shell's centre is the mean energy of the middle 80% of its filled states, over all its element's atoms, and its marks are the means around their 10% and 90% points. Its count includes its share of the bonds, so a formally empty shell has one too.", "Energies are from the Fermi level, and states are counted down to −12 eV, or −17 for Y 4d. A shell may have gaps between its marks, so its centre is a mean and needn't be a level. Weight in a distant band can pull a mark far out, and the centre too.", "Densities of states are of both spins, and are converged to about 5%, except beside narrow peaks and in dips. Those at the Fermi level are averaged over about 0.1 eV, so beside a steep edge they take in its tail.", "The rest of the states lies in shells that aren't named, such as most elements' outer s, or in no orbital, as between the atoms. Most metals' empty p shells aren't projected on, so their neighbours' counts and shares take in part of that weight.", "The d shell of Y is wide enough to take in part of the neighbours' states, so its weight in the filled states and at the Fermi level can be too high."], "structure": {"cell": {"a": 6.805}, "sites": [["Y", "4a", 0, 0, 0], ["Mg", "4b", 0.5, 0.5, 0.5], ["Cu", "4c", 0.25, 0.25, 0.25], ["Ag", "4d", 0.75, 0.75, 0.75]], "relaxed_in": "r²SCAN", "starting_structure": "a calculated one from the Alexandria database"}, "values": {"filled_shells": {"Y 4d": {"electrons_per_atom": 2.6, "centre_eV": -1.89, "lower_mark_eV": -5.1, "upper_mark_eV": -0.2}, "Cu 3d": {"electrons_per_atom": 9.8, "centre_eV": -2.88, "lower_mark_eV": -3.2, "upper_mark_eV": -2.5}, "Ag 4d": {"electrons_per_atom": 9.8, "centre_eV": -5.34, "lower_mark_eV": -5.7, "upper_mark_eV": -4.8}}, "states_at_the_fermi_level_per_eV_per_atom": 0.67, "mean_states_per_eV_per_atom_in_ranges_from_the_fermi_level": {"−1.5 to 0 eV": 0.46, "−0.3 to 0 eV": 0.71, "0 to 0.3 eV": 0.67, "0 to 1.5 eV": 0.39}, "shares_at_the_fermi_level_percent": {"Y 4d": 55, "Cu 3d": 4, "Ag 4d": 2, "the rest": 39}, "states_at_the_fermi_level_per_eV_per_atom_of_its_element": {"Y 4d": 1.47, "Cu 3d": 0.11, "Ag 4d": 0.06}}, "ground_state": {"method": "r²SCAN", "program": "our DFT code", "energy_above_hull_meV_per_atom": 50, "magnetic_order": "none"}, "notes_on_the_results": {"notes": ["Within 1.5 eV of the Fermi level the density of states, per eV and atom and averaged over about 0.1 eV, is highest (0.73) at −0.20 eV. It stays above half of that from −0.78 to +0.47 eV. Within 1.5 eV of the Fermi level it is lowest (0.23) at +0.90 eV."]}, "run_times": {"this_property": ["Our DFT code, r²SCAN single point with density of states (4 atoms, 9×9×9 k-mesh, 17×17×17 k-mesh for the density of states): 18 s on 4 vCPUs (AMD EPYC)."]}}